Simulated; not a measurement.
{"formula": "NiCoFeF6", "space_group": "P4_2nm", "property": "lattice thermal conductivity", "of": {"temperature_K": 600}, "method": {"name": "the phonons' Boltzmann equation with three-phonon, four-phonon and isotope scattering but none by spins, and wave-like tunnelling between branches, on forces from r²SCAN+U", "program": "The DFT code, phono3py 4.13 and FourPhonon 1.3, with our own scripts for the force constants", "known_error": "In our tests near 300 K, some in PBEsol, crystals that were too anharmonic for this method or had imaginary modes came out at 0.3 to 4 times the measured value."}, "notes": ["The crystal is taken as perfectly ordered, and any mixing of its elements on one kind of site, as in a solid solution, would usually lower the conductivity, and greatly if their masses differ widely.", "The forces are those of the antiferromagnetic state that was calculated, at 0 K. Heat that the spins carry is left out, and so is their scattering of phonons. That scattering would lower the lattice's part, above all where the spins are disordered. In our test at 300 K, MnF₂, MnO and MnTe, and NiO and Fe₂O₃ with a U, came out at 0.7 to 1.4 times their measured conductivities, but Cr₂O₃ at 3.4 times.", "An element's sites are numbered in the order in which the structure lists them.", "Wavevectors q are in the reciprocal axes of the conventional cell.", "The remaining notes are on the crystal's structure and ground state.", "In our tests on five chlorides and bromides, the gap in r²SCAN with a U was up to 1.5 eV too narrow. We have tested no fluoride, whose gap may be several eV too narrow.", "r²SCAN+U can choose the wrong magnetic order, or give one to a crystal that really has none."], "caution": "Some of these results are doubtful; see the notes after them.", "values": {"conductivity_W_per_m_K": null}, "structure": {"cell": {"a": 4.689, "c": 9.555}, "sites": [["Ni", "2a", 0, 0, 0], ["Co", "2a", 0, 0, 0.334], ["Fe", "2a", 0, 0, 0.6667], ["F", "4c", 0.1951, 0.1951, 0.1642], ["F", "4c", 0.1971, 0.1971, 0.839], ["F", "4c", 0.2001, 0.2001, 0.4974]], "relaxed_in": "r²SCAN+U (U = 2.4 eV on Ni, 2.3 eV on Co and 2.5 eV on Fe)", "starting_structure": "a calculated one from the Alexandria database"}, "ground_state": {"method": "r²SCAN+U", "program": "dft", "energy_above_hull_meV_per_atom": 3, "magnetic_order": "antiferromagnetic"}, "notes_on_the_results": {"notes": ["The conductivity isn't settled, since in displacements as large as thermal motion's at 600 K the cubic forces are 31.1% of the harmonic ones, and we trust force constants of the lattice at rest only up to 30%. Its phonons' widths are on average 5.2% of their frequencies. The fitted force constants give no imaginary phonon.", "The solution itself came to 4.33 W/(m K), as a mean over directions. That and the figures below may be far off, and count as no values. In our tests, crystals that were too anharmonic mostly came out at 0.4 to 0.9 times their measured conductivities, but CuI at 4 times. The force constants were fitted to the forces in 78 randomly displaced supercells, with Born charges found by perturbation theory with PBEsol+U, on the crystal as relaxed in that, with a U of 3.32 eV on Co, 3.5 eV on Fe and 6.2 eV on Ni.", "By direction, the solution came to 3.80 W/(m K) in the plane of a and b, and 5.39 along c.", "The heat capacity is 3.40 MJ/(m³ K). In displacements as large as classical thermal motion's, the cubic forces are 31% of the harmonic ones. The strongest bonds set that figure, which says little of a loosely held atom. Over all the modes, most of which carry little heat, the phonons' widths are on average 5.2% of their frequencies. Four-phonon collisions make 19% of the scattering of those that carry the heat.", "Half of the heat is carried by phonons below 81 cm⁻¹, and nine tenths below 206, in a spectrum that reaches 533. Half is carried by free paths of over 8.3 nm, in modes that hold 1.8% of the heat capacity. Half is carried by phonons that are faster than 2.9 km/s, and half by those that live longer than 2.4 ps. These medians follow whichever modes still carry the heat, so more scattering can raise them.", "By frequency, in steps of 50 cm⁻¹ from zero, the shares of the heat are 31, 32, 19, 7, 6 and 3%, with 3% above 300. By branch, counted from the lowest at each wavevector, the first 6 carry 26, 19, 13, 5, 3 and 3%, and the other 48 together 31%.", "These are the 8 modes with the largest shares of the heat on this mesh of 405 wavevectors, each with its number of equivalent wavevectors, its frequency, speed and lifetime, and their joint share: branch 1 at q = (1/9, 0, 1/5), ×8, 29 cm⁻¹, 2.8 km/s, 24 ps, 3.2%; branch 3 at q = (1/9, 0, 1/5), ×8, 63 cm⁻¹, 6.0 km/s, 4.8 ps, 3.0%; branch 3 at q = (0, 0, 1/5), ×2, 46 cm⁻¹, 6.6 km/s, 15 ps, 3.0%; branch 3 at q = (1/9, 0, 0), ×4, 42 cm⁻¹, 5.2 km/s, 9.4 ps, 2.8%; branch 1 at q = (1/9, 0, 0), ×4, 23 cm⁻¹, 2.9 km/s, 27 ps, 2.4%; branch 2 at q = (1/9, 0, 0), ×4, 35 cm⁻¹, 4.4 km/s, 11 ps, 2.3%; branch 2 at q = (1/9, 0, 1/5), ×8, 40 cm⁻¹, 4.0 km/s, 8.2 ps, 2.2%; branch 1 at q = (2/9, 1/9, 0), ×8, 47 cm⁻¹, 5.1 km/s, 5.4 ps, 1.9%. The modes nearest Γ also stand for the longer waves that the mesh misses, so their shares, and those of the lowest frequencies, depend on the mesh. The four-phonon rates are sampled at random, so the lifetime and share of a mode that is scattered mostly that way can be far off.", "It would be 20% higher without four-phonon scattering, the same with one isotope of each element, and the same by relaxation times. Tunnelling between modes gives 19% of it, or 0.82 W/(m K), which is left out of the shares of the heat above. Our own correction for the longest sound waves, which phono3py's mesh samples poorly, gives 9% of the conductivity. In grains of 100 nm, whose walls scatter every phonon, it is 3.76 W/(m K), or 87% as much. That includes 0.82 W/(m K) of tunnelling, which was calculated again with the walls' scattering added to the modes' widths. Of the heat in those grains, tunnelling aside, half is carried below 90 cm⁻¹ and nine tenths below 217, and the lowest three branches carry 52%. With tunnelling, the conductivity within such a grain is 3.31 W/(m K) along a, 3.31 along b and 4.66 along c. Tunnelling isn't calculated again for the mean values without four-phonon scattering and with one isotope of each element, but is held at 0.82 W/(m K).", "By the fitted force constants, the lowest optical mode at Γ is 59 cm⁻¹, moving the atoms mostly perpendicular to c, with 100% of its kinetic energy on F (35% on F3 and 34% on F2); and the lowest mode of the waves that double the cell, at Z, is 49 cm⁻¹, moving the atoms mostly perpendicular to c, with 39% of its kinetic energy on F (14% on F2 and 13% on F3), 21% on Fe, 20% on Ni and 20% on Co. A mode can be low because its atoms are heavy, so these shares needn't show which atom is held most loosely.", "At 600 K its phonons are strongly damped. Heat then also shifts their frequencies, which is left out, and can change the value by a third or more.", "A separate calculation of its harmonic spectrum, by frozen waves, found no imaginary mode at its own wavevectors."]}, "run_times": {"this_property": ["Drawing of randomly displaced supercells: 2 s on 4 vCPUs (AMD EPYC).", "r²SCAN+U single point, 82 runs (spin-polarised): from 41 s (54 atoms, 2×2×2 k-mesh) to 6.6 min (90 atoms, 6 k-points) on 16 vCPUs (AMD EPYC), summing to 2.6 h.", "PBEsol+U single point, 5 runs (18 atoms, spin-polarised): from 16 s (32 k-points, light settings) to 49 s (192 k-points) on 4 vCPUs (AMD EPYC), summing to 2.3 min.", "PBEsol+U search for the lowest filling of the orbitals, 2 runs (18 atoms, 18 k-points, spin-polarised, light settings): 15 to 78 s each on 4 vCPUs (AMD EPYC).", "PBEsol+U relaxation (18 atoms, 75 k-points, spin-polarised, 5 steps): 14 s on 16 vCPUs (AMD EPYC).", "PBEsol+U single point with band energies, 2 runs (18 atoms, 192 k-points, spin-polarised): 27 s (bands at 86 k-points) and 37 s (bands at 61 k-points) on 16 vCPUs (AMD EPYC).", "PBEsol+U DFPT permittivity and Born charges with their ground state (18 atoms, 64 k-points, 64-point k-mesh for the field's response in a reduced basis, spin-polarised): 2.7 min on 16 vCPUs (AMD EPYC).", "phono3py and FourPhonon, phonon Boltzmann transport with three-phonon scattering and randomly sampled four-phonon processes, after a fit of force constants to given forces (18 atoms, 405 three-phonon q-points): 2.9 min on 16 vCPUs (AMD EPYC).", "Together these used 44 vCPU-hours."]}}